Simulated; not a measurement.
{"formula": "Bi3VO7", "space_group": "P-1", "property": "orbital make-up of the electronic states", "method": {"name": "r²SCAN, with Löwdin's projections of the states", "program": "our DFT code", "known_error": "In our tests on 61 crystals, our DFT code and VASP agreed within 0.05 eV on a centre and 1 point on a share nine times in ten, but another choice of orbitals often changes a share by 10 to 60% of itself, and typically moves a centre by 0.1 eV, or by 0.3 for an early metal's d and 0.7 for a metal's p."}, "notes": ["Our DFT code projects the states on free atoms' orbitals, made orthogonal by Löwdin's method, and our own script averages over energy, so counts and shares are approximate.", "A shell's centre is the mean energy of the middle 80% of its filled states, over all its element's atoms, and its marks are the means around their 10% and 90% points. Its count includes its share of the bonds, so a formally empty shell has one too.", "What a shell has below the lowest energy that is counted, as in the 2s bands of N, O and F, is left out, so its count can be short.", "Energies are from the valence-band top, and states are counted down to −12 eV, or −17 for Bi 6s. A shell may have gaps between its marks, so its centre is a mean and needn't be a level. Weight in a distant band can pull a mark far out, and the centre too.", "The shares of the highest filled and the lowest empty state are means over any states that are degenerate with them. Those within 0.3 eV can differ, since a flatter band nearby can outweigh that state.", "The rest of the states lies in shells that aren't named, such as most elements' outer s, or in no orbital, as between the atoms. Most metals' empty p shells aren't projected on, so their neighbours' counts and shares take in part of that weight.", "These states are calculated without spin–orbit coupling, which would split Bi 6p.", "The remaining notes are on the crystal's structure and ground state.", "Another structure of this formula is level with the crystal within the error of learned potentials' estimate, and it wasn't calculated. The estimate rests on a structure that a learned potential relaxed, and DFT didn't.", "With spin–orbit coupling a gap in r²SCAN is usually too narrow, so it needn't be nearer the real one than the gap without."], "caution": "The crystal's structure or ground state is in some doubt; see the notes after the results.", "values": {"filled_shells": {"Bi 6s": {"electrons_per_atom": 1.7, "centre_eV": -8.07, "lower_mark_eV": -10.0, "upper_mark_eV": -1.0}, "Bi 6p": {"electrons_per_atom": 1.3, "centre_eV": -3.53, "lower_mark_eV": -4.9, "upper_mark_eV": -1.3}, "V 3d": {"electrons_per_atom": 3.0, "centre_eV": -3.57, "lower_mark_eV": -4.8, "upper_mark_eV": -2.1}, "O 2p": {"electrons_per_atom": 4.9, "centre_eV": -2.56, "lower_mark_eV": -5.0, "upper_mark_eV": -0.9}}, "shares_within_0.3_eV_of_the_valence_band_top_percent": {"O 2p": 73, "Bi 6s": 17, "Bi 6p": 6, "V 3d": 1, "the rest": 2}, "shares_within_0.3_eV_of_the_conduction_band_bottom_percent": {"V 3d": 60, "O 2p": 19, "Bi 6p": 15, "the rest": 5}, "shares_of_the_highest_filled_state_percent": {"O 2p": 74, "Bi 6s": 18, "Bi 6p": 6, "V 3d": 1, "the rest": 2}, "shares_of_the_lowest_empty_state_percent": {"V 3d": 61, "Bi 6p": 17, "O 2p": 17, "Bi 6s": 1, "the rest": 4}}, "structure": {"cell": {"a": 5.735, "b": 8.55, "c": 14.206, "alpha": 81.47, "beta": 86.57, "gamma": 88.27}, "sites": [["Bi", "2i", 0.1842, 0.0118, 0.3929], ["Bi", "2i", 0.1896, 0.2445, 0.1292], ["Bi", "2i", 0.248, 0.6114, 0.3097], ["Bi", "2i", 0.257, 0.8641, 0.0445], ["Bi", "2i", 0.2928, 0.7343, 0.6562], ["Bi", "2i", 0.3324, 0.0754, 0.7865], ["V", "2i", 0.2414, 0.4605, 0.8669], ["V", "2i", 0.2605, 0.3115, 0.5488], ["O", "2i", 0.0199, 0.0531, 0.0838], ["O", "2i", -0.0064, 0.8292, 0.7334], ["O", "2i", 0.0136, 0.2346, 0.617], ["O", "2i", 0.0311, 0.4176, 0.7942], ["O", "2i", 0.1389, 0.6215, 0.9189], ["O", "2i", 0.1736, 0.9266, 0.5559], ["O", "2i", 0.2414, 0.5051, 0.5368], ["O", "2i", 0.302, 0.2478, 0.4371], ["O", "2i", 0.3038, 0.2974, 0.9461], ["O", "2i", 0.3223, 0.8178, 0.2139], ["O", "2i", 0.5134, 0.4859, 0.2046], ["O", "2i", 0.5098, 0.117, 0.2714], ["O", "2i", 0.5114, 0.7535, 0.3804], ["O", "2i", 0.4876, 0.9645, 0.915]], "relaxed_in": "r²SCAN", "starting_structure": "a calculated one from the Open Quantum Materials Database"}, "ground_state": {"method": "r²SCAN", "program": "our DFT code", "energy_above_hull_meV_per_atom": 0, "magnetic_order": "none"}, "notes_on_the_results": {"notes": ["The remaining notes are on the crystal's structure and ground state.", "The ground state's band edges weren't searched for again with spin–orbit coupling, so its gap with that may be too wide.", "Without spin–orbit coupling, a wide gap in r²SCAN of an oxide of Bi is typically within about 10% of the measured edge of absorption."]}, "run_times": {"this_property": ["Our DFT code, r²SCAN single point with density of states (44 atoms, 45 k-points, 280-point k-mesh for the density of states): 4.0 min on 16 vCPUs (AMD EPYC)."]}}